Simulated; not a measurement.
{"formula": "TlBaUSe4", "space_group": "I4mm", "property": "magnetic ground state among collinear orders", "method": {"name": "r²SCAN+rVV10", "program": "dft", "known_error": "On compounds of Ce, Yb and the actinides in our tests, it told rightly whether a magnet has a net moment or is an antiferromagnet in 29 of 41, and gave moments to 30 of 43 that have no magnetic order. Its competing phases and elements may have used any of our builds. Put on one zero, their energies agreed within 0.13 meV per atom in nine of ten, but about one magnetic run in fifty ended in another state."}, "notes": ["The moments are spins alone, and a site's is that within a sphere whose radius is about 0.4 of its atom's shortest bond.", "A label such as Se1 counts that element's sites, in the structure's order.", "The values with spin–orbit coupling rest on a further run, with no atom moved and the spins started along c. All the others leave it out. A small change in an actinide's spin doesn't show that the coupling matters little.", "A partly filled 5f shell has several states in r²SCAN, and a calculation can end in one that is up to 0.1 eV per atom above the lowest, with another gap and another ranking of the magnetic orders.", "The moments on uranium are the spins alone, without the orbital moment, which opposes the spin and is usually as large or larger. The real moments on uranium, and their order, may be quite different, or they may vanish.", "r²SCAN puts the filled 5f levels of uranium too high and the empty ones too low, so the real gap may be much wider than r²SCAN's.", "With spin–orbit coupling a gap in r²SCAN+rVV10 is usually too narrow, so it needn't be nearer the real one than the gap without."], "caution": "Some of these results are doubtful; see the notes after them.", "values": {"magnetic_order": "antiferromagnetic", "kind_of_order_is_decided_in_this_method": true, "net_moment_μB_per_formula_unit": 0.0, "site_moments_μB": {"U": [1.28, -1.28], "Se1": [0.06, -0.06], "Se2": [0.06, -0.06]}, "with_spin_orbit": {"sizes_of_spin_moments_μB": {"U": 1.16}}, "without_it_on_the_same_k_points": {"sizes_of_spin_moments_μB": {"U": 1.28}}, "list_of_orders": [{"order": "the ground state's order (spins opposed in all of the U–U pairs at 5.40 Å and half at 8.96 Å)", "energy_meV_per_magnetic_atom": -15.7}, {"order": "spins opposed in half of the U–U pairs at 5.40 Å and half at 8.96 Å", "energy_meV_per_magnetic_atom": -7.9}, {"order": "parallel spins", "energy_meV_per_magnetic_atom": 0}, {"order": "spins opposed in none of the U–U pairs at 5.40 Å and all at 8.96 Å", "energy_meV_per_magnetic_atom": 0.4}]}, "structure": {"cell": {"a": 5.396, "c": 16.208}, "sites": [["Tl", "2a", 0, 0, 0], ["Ba", "2a", 0, 0, 0.2832], ["U", "2a", 0, 0, 0.6422], ["Se", "2a", 0, 0, 0.4791], ["Se", "2a", 0, 0, 0.8098], ["Se", "4b", 0, 0.5, 0.1497]], "relaxed_in": "r²SCAN+rVV10", "starting_structure": "a calculated one from the Alexandria database"}, "ground_state": {"method": "r²SCAN+rVV10", "program": "dft", "energy_above_hull_meV_per_atom": 85}, "notes_on_the_results": {"notes": ["By their coarse meshes of k-points, the list's energies can be several meV off.", "Spins are opposed in all of the U–U pairs at 5.40 Å and in none at 7.63 Å. The spins form alternating (110) layers, 3.8 Å apart. The pairs that Se bridges at over 140° are U–Se–U at 5.40 Å (175°), all opposed.", "This is the lowest state found from five collinear starts. The list's distances and energies, per U, are from rougher runs with fewer k-points, on the structure relaxed from parallel spins. With the full k-points, and relaxed only where that promised a gain, this state lies 15.5 meV per U below parallel spins. Relaxing this order promised next to no gain, so its structure is the one to which the parallel start relaxed. The list leaves out the state without moments, which lies at +652."]}}